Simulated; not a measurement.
{"formula": "RbC2N2I3", "space_group": "Pmmn", "property": "band gap under pressure", "method": {"name": "r²SCAN+rVV10, from cells of slightly less and more volume with the shape and atoms relaxed, at 0 K", "program": "dft", "known_error": "In our tests of r²SCAN on nine mostly stiff crystals without moments, the gap's dE/d ln V was on average 1.0 eV from the measured one and its dE/dP 7 meV per GPa, though a soft crystal's error per GPa can be many times that."}, "notes": ["The slopes leave out spin–orbit coupling, which can change them.", "The remaining notes are on the crystal's structure and ground state.", "The gap in r²SCAN+rVV10 is typically 20 to 30% too narrow, by our tests.", "With spin–orbit coupling a gap in r²SCAN+rVV10 is usually too narrow, so it needn't be nearer the real one than the gap without."], "caution": "Some of these results are doubtful; see the notes after them.", "values": {"gap_slope_with_pressure_meV_per_GPa": 11.7, "gap_slope_with_log_volume_eV": -0.12, "least_direct_gap_slope_with_log_volume_eV": -1.31, "hydrostatic_bulk_modulus_GPa": 10.6}, "structure": {"origin_choice": 2, "cell": {"a": 6.667, "b": 16.043, "c": 4.323}, "sites": [["Rb", "2a", 0.25, 0.25, 0.1505], ["C", "4e", 0.25, 0.0483, 0.7152], ["N", "4e", 0.25, 0.1163, 0.6229], ["I", "2b", 0.25, 0.75, 0.2322], ["I", "4e", 0.25, 0.57, 0.8946]], "relaxed_in": "r²SCAN+rVV10", "starting_structure": "a calculated one from the Materials Project"}, "ground_state": {"method": "r²SCAN+rVV10", "program": "dft", "energy_above_hull_meV_per_atom": 452, "band_gap_eV": 3.32, "band_gap_with_spin_orbit_eV": 3.18, "magnetic_order": "none"}, "notes_on_the_results": {"notes": ["With 2% less and more volume (steps of 0.02 in ln V), and the shape and atoms relaxed, the pressure changes by +0.23 and −0.20 GPa, which is a bulk modulus of 10.6 GPa. Each 1% of volume changes a by 0.51%, b by 0.13% and c by 0.36%.", "The r²SCAN+rVV10 gap changes by +1 meV when squeezed and by −4 meV when stretched, so dE/d ln V is −0.12 eV and dE/dP is 11.7 meV per GPa. The two sides differ, so that slope is rough.", "The least direct gap changes by +25 meV when squeezed and by −27 meV when stretched, so its dE/d ln V is −1.31 eV and its dE/dP is 123.0 meV per GPa.", "A slope of under 1 eV in the volume is within the method's error, so even its sign is unsure."]}, "run_times": {"this_property": ["r²SCAN+rVV10 relaxation in a fixed cell, 8 runs (16 atoms, 84 k-points): from 11 s (2 steps) to 54 s (5 steps) on 16 vCPUs, summing to 2.7 min.", "r²SCAN+rVV10 single point with band energies, 3 runs (16 atoms, 24 k-points, bands at 35 k-points): 9 to 19 s each on 16 vCPUs, summing to 37 s.", "Together these used 53 vCPU-minutes."]}}